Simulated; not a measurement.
{"formula": "Sc2HfPd3Ge3", "space_group": "Amm2", "property": "Bader charges", "method": {"name": "r²SCAN, with Bader's analysis of the density", "program": "our DFT code", "known_error": "In our tests on over 100 crystals, our DFT code's and VASP's mean charges of an element differed by 0.01 e in the median, and by about 0.3 e at most, in perchlorates, where our DFT code's match a calculation with all the electrons."}, "notes": ["Sites are numbered by element in the order of the structure's list, and are given only where an element's atoms differ by 0.05 e or more.", "A Bader charge is not an oxidation state: in a salt it's usually smaller, and in an alloy it also counts how the atoms share the space.", "Our own script averages the atoms' charges, and gives any maximum of the density on a bond between two like atoms of a non-metal or metalloid to those atoms.", "Electrons between the atoms, as in an electride, count as an atom's unless the density has a maximum there.", "The values leave out spin–orbit coupling."], "values": {"mean_charges_e": {"Sc": 1.61, "Hf": 1.65, "Pd": -0.82, "Ge": -0.8}, "charges_of_unlike_sites_e": {"Ge1": -0.29, "Ge2": -1.05}, "mean_basin_volumes_Å3": {"Sc": 11.0, "Hf": 14.4, "Pd": 19.7, "Ge": 19.2}}, "structure": {"cell": {"a": 3.871, "b": 11.688, "c": 6.771}, "sites": [["Sc", "4d", 0, 0.2088, 0], ["Hf", "2a", 0, 0, 0.3713], ["Pd", "2b", 0.5, 0, 0.0381], ["Pd", "4e", 0.5, 0.1294, 0.6669], ["Ge", "2a", 0, 0, 0.7831], ["Ge", "4e", 0.5, 0.1641, 0.2931]], "relaxed_in": "r²SCAN", "starting_structure": "a calculated one from the Open Quantum Materials Database"}, "ground_state": {"method": "r²SCAN", "program": "our DFT code", "energy_above_hull_meV_per_atom": 11, "magnetic_order": "none"}, "run_times": {"this_property": ["Our DFT code, r²SCAN single point with Bader charges (9 atoms, 540 k-points): 61 s on 4 vCPUs (AMD EPYC)."]}}